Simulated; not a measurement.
{"series": "Core levels of the products of the adsorption of CF2 on AlN(0001)", "what_changes": "how the surface is ended", "about": "These values are gathered from the members' own records, and the series may have further members that aren't given here. A pair of members is compared in the methods that have both. The methods disagree on it if two put it in opposite orders, each by more than any stated margin, and it's otherwise too close to tell if one is within that margin. Signs are counted likewise. A percentage is null where the mean size is within the margin. Agreement between methods doesn't show that they're right.", "quantities": [{"quantity": "F 1s binding energy from the clean face's vacuum level, in eV", "methods_and_checks": ["Plane-wave PAW DFT in VASP 6.6.1, as the difference of total energies with and without a core hole, corrected on a surface for the hole's periodic images. Each functional takes the same structure, which r²SCAN+rVV10 in our DFT code relaxed, mostly from a learned potential's proposal. Each element's binding energies are tied to one measured line, so the functionals' agreement on their size shows little, and it's their changes between members that test them. The runs have a frozen core, and on our test molecules r²SCAN's 2p shifts of Al, Si, P and S were on average 6 to 7% larger than all-electron PySCF's, by up to 0.6 eV, and some metals' were off by as large a share or more. A small shift whose initial- and final-state parts nearly cancel can be off by a larger one. A member with unlike atoms of an element gives the sort that its note names. Unless the quantity names an element, that atom can be of another element from one member to the next, as the one that binds comes first. Outside metals each face has its own zero, its vacuum level, so a change of binding energy between faces includes that of their potentials, and spectra wouldn't show it as it stands. Members can differ in their site and coverage, and their own records have the known errors."], "members": [{"member": "AlN(0001), with three F for every four top Al atoms", "note": "1s of F, bonded to 2 Al of the surface; its own record has a doubt; its sort is unchecked against measurements", "r²SCAN": 693.98, "HSE06": 693.91, "PBEsol": 693.76}, {"member": "AlN(0001), with NH₂ on three in four of the top Al atoms and NH₃ on the rest", "note": "1s of F in CHF2, bonded to C; its own record has a doubt; its sort is unchecked against measurements", "r²SCAN": 690.35, "HSE06": 690.32, "PBEsol": 690.36}], "agreement": {"margin": 0.1, "all methods": {"on_each_member's_sign": {"agree": 2, "disagree": 0}, "on_each_pair's_order": {"agree": 1, "disagree": 0}}, "HSE06 against r²SCAN": {"on_each_member's_sign": {"agree": 2, "disagree": 0}, "on_each_pair's_order": {"agree": 1, "disagree": 0}, "mean_difference": -0.05, "mean_absolute_difference_as_percent_of_the_mean_size": 0.0, "mean_absolute_difference_in_changes_between_members_as_percent_of_their_mean_size": 1.1}, "PBEsol against r²SCAN": {"on_each_member's_sign": {"agree": 2, "disagree": 0}, "on_each_pair's_order": {"agree": 1, "disagree": 0}, "mean_difference": -0.105, "mean_absolute_difference_as_percent_of_the_mean_size": 0.0, "mean_absolute_difference_in_changes_between_members_as_percent_of_their_mean_size": 6.3}}}, {"quantity": "shift from free CF2's F bonded to C, in eV", "methods_and_checks": ["Plane-wave PAW DFT in VASP 6.6.1, as the difference of total energies with and without a core hole, corrected on a surface for the hole's periodic images. Each functional takes the same structure, which r²SCAN+rVV10 in our DFT code relaxed, mostly from a learned potential's proposal. Each element's binding energies are tied to one measured line, so the functionals' agreement on their size shows little, and it's their changes between members that test them. The runs have a frozen core, and on our test molecules r²SCAN's 2p shifts of Al, Si, P and S were on average 6 to 7% larger than all-electron PySCF's, by up to 0.6 eV, and some metals' were off by as large a share or more. A small shift whose initial- and final-state parts nearly cancel can be off by a larger one. A member with unlike atoms of an element gives the sort that its note names. Unless the quantity names an element, that atom can be of another element from one member to the next, as the one that binds comes first. Outside metals each face has its own zero, its vacuum level, so a change of binding energy between faces includes that of their potentials, and spectra wouldn't show it as it stands. Members can differ in their site and coverage, and their own records have the known errors."], "members": [{"member": "AlN(0001), with three F for every four top Al atoms", "note": "1s of F, bonded to 2 Al of the surface; counted from free CF2's F bonded to C; its own record has a doubt; its sort is unchecked against measurements", "r²SCAN": -1.51, "HSE06": -1.55, "PBEsol": -1.76}, {"member": "AlN(0001), with NH₂ on three in four of the top Al atoms and NH₃ on the rest", "note": "1s of F in CHF2, bonded to C; counted from free CF2's F bonded to C; its own record has a doubt; its sort is unchecked against measurements", "r²SCAN": -5.14, "HSE06": -5.14, "PBEsol": -5.17}], "agreement": {"margin": 0.1, "all methods": {"on_each_member's_sign": {"agree": 2, "disagree": 0}, "on_each_pair's_order": {"agree": 1, "disagree": 0}}, "HSE06 against r²SCAN": {"on_each_member's_sign": {"agree": 2, "disagree": 0}, "on_each_pair's_order": {"agree": 1, "disagree": 0}, "mean_difference": -0.02, "mean_absolute_difference_as_percent_of_the_mean_size": 0.6, "mean_absolute_difference_in_changes_between_members_as_percent_of_their_mean_size": 1.1}, "PBEsol against r²SCAN": {"on_each_member's_sign": {"agree": 2, "disagree": 0}, "on_each_pair's_order": {"agree": 1, "disagree": 0}, "mean_difference": -0.14, "mean_absolute_difference_as_percent_of_the_mean_size": 4.2, "mean_absolute_difference_in_changes_between_members_as_percent_of_their_mean_size": 6.1}}}, {"quantity": "C 1s binding energy from the clean face's vacuum level, in eV", "methods_and_checks": ["Plane-wave PAW DFT in VASP 6.6.1, as the difference of total energies with and without a core hole, corrected on a surface for the hole's periodic images. Each functional takes the same structure, which r²SCAN+rVV10 in our DFT code relaxed, mostly from a learned potential's proposal. Each element's binding energies are tied to one measured line, so the functionals' agreement on their size shows little, and it's their changes between members that test them. The runs have a frozen core, and on our test molecules r²SCAN's 2p shifts of Al, Si, P and S were on average 6 to 7% larger than all-electron PySCF's, by up to 0.6 eV, and some metals' were off by as large a share or more. A small shift whose initial- and final-state parts nearly cancel can be off by a larger one. A member with unlike atoms of an element gives the sort that its note names. Unless the quantity names an element, that atom can be of another element from one member to the next, as the one that binds comes first. Outside metals each face has its own zero, its vacuum level, so a change of binding energy between faces includes that of their potentials, and spectra wouldn't show it as it stands. Members can differ in their site and coverage, and their own records have the known errors."], "members": [{"member": "AlN(0001), with three F for every four top Al atoms", "note": "1s of C, bonded to N and Al of the surface; its own record has a doubt; its sort is unchecked against measurements. Its energy was slow to settle, probably as electrons drifted into a level that the hole pulls down, so every functional's value may include some or all of that transfer.", "r²SCAN": 292.86, "HSE06": 293.24, "PBEsol": 292.8}, {"member": "AlN(0001), with NH₂ on three in four of the top Al atoms and NH₃ on the rest", "note": "1s of C in CHF2, bonded to H and 2 F, and to N of the surface; its own record has a doubt; its sort is unchecked against measurements", "r²SCAN": 293.76, "HSE06": 293.98, "PBEsol": 293.56}], "agreement": {"margin": 0.1, "all methods": {"on_each_member's_sign": {"agree": 2, "disagree": 0}, "on_each_pair's_order": {"agree": 1, "disagree": 0}}, "HSE06 against r²SCAN": {"on_each_member's_sign": {"agree": 2, "disagree": 0}, "on_each_pair's_order": {"agree": 1, "disagree": 0}, "mean_difference": 0.3, "mean_absolute_difference_as_percent_of_the_mean_size": 0.1, "mean_absolute_difference_in_changes_between_members_as_percent_of_their_mean_size": 17.8}, "PBEsol against r²SCAN": {"on_each_member's_sign": {"agree": 2, "disagree": 0}, "on_each_pair's_order": {"agree": 1, "disagree": 0}, "mean_difference": -0.13, "mean_absolute_difference_as_percent_of_the_mean_size": 0.0, "mean_absolute_difference_in_changes_between_members_as_percent_of_their_mean_size": 15.6}}}, {"quantity": "shift from free CF2's C bonded to 2 F, in eV", "methods_and_checks": ["Plane-wave PAW DFT in VASP 6.6.1, as the difference of total energies with and without a core hole, corrected on a surface for the hole's periodic images. Each functional takes the same structure, which r²SCAN+rVV10 in our DFT code relaxed, mostly from a learned potential's proposal. Each element's binding energies are tied to one measured line, so the functionals' agreement on their size shows little, and it's their changes between members that test them. The runs have a frozen core, and on our test molecules r²SCAN's 2p shifts of Al, Si, P and S were on average 6 to 7% larger than all-electron PySCF's, by up to 0.6 eV, and some metals' were off by as large a share or more. A small shift whose initial- and final-state parts nearly cancel can be off by a larger one. A member with unlike atoms of an element gives the sort that its note names. Unless the quantity names an element, that atom can be of another element from one member to the next, as the one that binds comes first. Outside metals each face has its own zero, its vacuum level, so a change of binding energy between faces includes that of their potentials, and spectra wouldn't show it as it stands. Members can differ in their site and coverage, and their own records have the known errors."], "members": [{"member": "AlN(0001), with three F for every four top Al atoms", "note": "1s of C, bonded to N and Al of the surface; counted from free CF2's C bonded to 2 F; its own record has a doubt; its sort is unchecked against measurements. Its energy was slow to settle, probably as electrons drifted into a level that the hole pulls down, so every functional's value may include some or all of that transfer.", "r²SCAN": -5.34, "HSE06": -5.32, "PBEsol": -5.31}, {"member": "AlN(0001), with NH₂ on three in four of the top Al atoms and NH₃ on the rest", "note": "1s of C in CHF2, bonded to H and 2 F, and to N of the surface; counted from free CF2's C bonded to 2 F; its own record has a doubt; its sort is unchecked against measurements", "r²SCAN": -4.44, "HSE06": -4.58, "PBEsol": -4.56}], "agreement": {"margin": 0.1, "all methods": {"on_each_member's_sign": {"agree": 2, "disagree": 0}, "on_each_pair's_order": {"agree": 1, "disagree": 0}}, "HSE06 against r²SCAN": {"on_each_member's_sign": {"agree": 2, "disagree": 0}, "on_each_pair's_order": {"agree": 1, "disagree": 0}, "mean_difference": -0.06, "mean_absolute_difference_as_percent_of_the_mean_size": 1.6, "mean_absolute_difference_in_changes_between_members_as_percent_of_their_mean_size": 17.8}, "PBEsol against r²SCAN": {"on_each_member's_sign": {"agree": 2, "disagree": 0}, "on_each_pair's_order": {"agree": 1, "disagree": 0}, "mean_difference": -0.045, "mean_absolute_difference_as_percent_of_the_mean_size": 1.5, "mean_absolute_difference_in_changes_between_members_as_percent_of_their_mean_size": 16.7}}}, {"quantity": "shift from the substrate's own line, of a surface atom that the species has changed, in eV", "methods_and_checks": ["Plane-wave PAW DFT in VASP 6.6.1, as the difference of total energies with and without a core hole, corrected on a surface for the hole's periodic images. Each functional takes the same structure, which r²SCAN+rVV10 in our DFT code relaxed, mostly from a learned potential's proposal. Each element's binding energies are tied to one measured line, so the functionals' agreement on their size shows little, and it's their changes between members that test them. The runs have a frozen core, and on our test molecules r²SCAN's 2p shifts of Al, Si, P and S were on average 6 to 7% larger than all-electron PySCF's, by up to 0.6 eV, and some metals' were off by as large a share or more. A small shift whose initial- and final-state parts nearly cancel can be off by a larger one. A member with unlike atoms of an element gives the sort that its note names. Unless the quantity names an element, that atom can be of another element from one member to the next, as the one that binds comes first. Outside metals each face has its own zero, its vacuum level, so a change of binding energy between faces includes that of their potentials, and spectra wouldn't show it as it stands. Members can differ in their site and coverage, and their own records have the known errors."], "members": [{"member": "AlN(0001), with three F for every four top Al atoms", "note": "2p3/2 of surface Al bonded to 3 N, and to F of the species; the mean of 1 at -0.07 and 1 at 0.72 in r²SCAN; its own record has a doubt; its sort is unchecked against measurements. Its polar slab has a field that, by a PBEsol test of one ending, lowers the top's lines against the substrate's own by roughly 0.55 eV, which can be most of a shift.", "r²SCAN": 0.33, "HSE06": 0.33, "PBEsol": 0.29}, {"member": "AlN(0001), with NH₂ on three in four of the top Al atoms and NH₃ on the rest", "note": "1s of surface N bonded to H and Al, and to C of the species; its own record has a doubt; its sort is unchecked against measurements. Its polar slab has a field that, by a PBEsol test of one ending, lowers the top's lines against the substrate's own by roughly 0.55 eV, which can be most of a shift.", "r²SCAN": 1.4, "HSE06": 1.36, "PBEsol": 1.32}], "agreement": {"margin": 0.1, "all methods": {"on_each_member's_sign": {"agree": 2, "disagree": 0}, "on_each_pair's_order": {"agree": 1, "disagree": 0}}, "HSE06 against r²SCAN": {"on_each_member's_sign": {"agree": 2, "disagree": 0}, "on_each_pair's_order": {"agree": 1, "disagree": 0}, "mean_difference": -0.02, "mean_absolute_difference_as_percent_of_the_mean_size": 2.3, "mean_absolute_difference_in_changes_between_members_as_percent_of_their_mean_size": 3.7}, "PBEsol against r²SCAN": {"on_each_member's_sign": {"agree": 2, "disagree": 0}, "on_each_pair's_order": {"agree": 1, "disagree": 0}, "mean_difference": -0.06, "mean_absolute_difference_as_percent_of_the_mean_size": 6.9, "mean_absolute_difference_in_changes_between_members_as_percent_of_their_mean_size": 3.7}}}]}